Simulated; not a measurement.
{"formula": "MgTe", "space_group": "P6_3mc", "property": "vacancy", "of": {"defect": "Mg vacancy", "charge": 0}, "method": {"name": "r²SCAN+rVV10 supercell, relaxed in a fixed cell", "program": "dft", "known_error": "In 25 pure metals the vacancy's energy was 0.3 eV from the measured one on average and up to 1.1 eV off, and five vacancies other than O's in compounds with a gap were 0.2 to 1.1 eV too low; no alloy or metallic compound was checked, and of magnetic compounds only two oxides, whose O vacancies were 0.3 and 0.9 eV too high."}, "notes": ["It is in a supercell of 72 atoms that repeats every 13.7 Å.", "In the compound the chemical potential of Mg is at most its element's, and wherever it is lower, the vacancy costs less by as much.", "Only the neutral defect was calculated, though in a crystal with a gap a charged one may cost less.", "The values leave out spin–orbit coupling.", "The remaining notes are on the crystal's structure and ground state.", "The gap in r²SCAN+rVV10 is typically 20 to 30% too narrow, by our tests.", "With spin–orbit coupling a gap in r²SCAN+rVV10 is usually too narrow, so it needn't be nearer the real one than the gap without."], "values": {"formation_energy_with_its_atom_put_in_its_element_eV": 4.48, "the_same_with_no_atom_moved_eV": 4.54, "element_as": "hcp Mg (space group P6_3/mmc)", "change_of_net_moment_muB": null}, "structure": {"cell": {"a": 4.56, "c": 7.424}, "sites": [["Mg", "2b", "1/3", "2/3", 0], ["Te", "2b", "1/3", "2/3", 0.3762]], "relaxed_in": "r²SCAN+rVV10", "starting_structure": "a measured one from the Crystallography Open Database"}, "ground_state": {"method": "r²SCAN+rVV10", "program": "dft", "energy_above_hull_meV_per_atom": 0, "magnetic_order": "none"}, "notes_on_the_results": {"notes": ["Relaxing moves the nearest atoms: 4 Te by 0.05 to 0.97 Å inwards. The distances that shorten by 0.4 Å or more, to under 3.6 Å, are 1 Te–Te from 4.55 to 2.83 Å and 1 Mg–Te from 4.63 to 3.13 Å. One further Mg atom moves by 1.3 Å.", "It has no moment. A state with another net moment lies within 0.02 eV of this one, so its moment is unsure. The crystal's gap in r²SCAN+rVV10 is 3.16 eV, and the vacancy leaves 2.0 electrons in it, about 0.5 eV above the valence band, and 2.0 empty states in it, about 1.6 eV above the valence band. Further filled levels lie up to about 0.3 eV above the valence band.", "A learned potential (PET-OMat) gave DFT its first guess, and found no other low minimum by pushing the atoms around this vacancy. Two further starting structures for DFT had a new bond between two of the vacancy's anions. One of those gave the lowest form. Also relaxed: the same site from its first guess, 0.02 eV higher (its largest move is Te's 0.19 Å); the same site from a starting structure with bonded anions, 0.19 eV higher (its largest move is Te's 0.87 Å, its shortest new contact is Te–Te at 2.82 Å and its highest filled level lies about 0.4 eV above the valence band)."]}, "run_times": {"this_property": ["The learned potential PET-OMat, relaxations of a supercell with a vacancy (71 atoms, 1 defect position): 26 s on 16 vCPUs (Intel Xeon).", "r²SCAN+rVV10 relaxation in a fixed cell, 5 runs (2×2×2 k-mesh): from 58 s (71 atoms, 4 steps) to 2.2 min (71 atoms, 9 steps) on 16 vCPUs, summing to 8.1 min.", "r²SCAN+rVV10 single point, 10 runs (71 atoms, 2×2×2 k-mesh, spin-polarised): 60 s to 4.5 min each on 16 vCPUs (AMD EPYC), summing to 17 min.", "r²SCAN+rVV10 single point, 5 runs: from 7 s (4 atoms, 144 k-points) to 7.2 min (71 atoms, 2×2×2 k-mesh) on 4 vCPUs, summing to 20 min.", "Together these used 8.0 vCPU-hours.", "Its runs, timed or not, include those on the perfect crystal, but not any shared ones behind its element's energy."]}}